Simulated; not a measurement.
{"formula": "La2GeBr2", "space_group": "P-3m1", "property": "band gap", "method": {"name": "HSE06, without phonons or spin–orbit coupling, but for the values that name the coupling", "program": "dft", "known_error": "In our tests on 27 semiconductors to which it gave under 1 eV, HSE06 missed the measured gap by 0.2 eV on average."}, "notes": ["In our tests on 16 gaps under 4 eV, HSE06 with the coupling was 0.2 eV narrower than measured on average, and it can be 1 eV narrower in an ionic crystal."], "values": {"band_gap_eV": 0.68, "gap_type": "indirect", "valence_top_at": "Γ", "conduction_bottom_at": "M", "least_direct_gap_eV": 0.81, "least_direct_gap_at": "M", "band_gap_with_spin_orbit_eV": 0.63}, "structure": {"cell": {"a": 4.416, "c": 9.852}, "sites": [["La", "2d", "1/3", "2/3", 0.1728], ["Ge", "1a", 0, 0, 0], ["Br", "2d", "1/3", "2/3", 0.6493]], "relaxed_in": "r²SCAN+rVV10", "starting_structure": "a calculated one, made by putting other elements into a structure from the Materials Project or the Crystallography Open Database and relaxing it with the learned potential PET-OMat"}, "ground_state": {"method": "r²SCAN+rVV10", "program": "dft", "energy_above_hull_meV_per_atom": 0, "band_gap_eV": 0.56, "magnetic_order": "none"}, "notes_on_the_results": {"notes": ["The gap with spin–orbit coupling is HSE06's, less the 0.05 eV that the coupling takes from the gap in r²SCAN on this structure."]}, "run_times": {"this_property": ["HSE06 single point with band energies (5 atoms, 108 k-points, bands at 5 k-points): 19 s on 16 vCPUs (AMD EPYC).", "r²SCAN single point, 2 runs (5 atoms): 3 s (75 k-points) and 4 s (243 k-points) on 4 vCPUs (AMD EPYC).", "r²SCAN single point with band energies, 2 runs (5 atoms, 196 k-points): 4 s (bands at 21 k-points) and 6 s (bands at 113 k-points) on 4 vCPUs (AMD EPYC).", "r²SCAN+SOC single point with band energies (5 atoms, 108 k-points, with a search for the band edges over many further k-points): 5 s on 16 vCPUs (AMD EPYC).", "Together these used 7.5 vCPU-minutes.", "Of these, the runs added for a study of the band edges with spin–orbit coupling (methods run: r²SCAN, r²SCAN+SOC) used 2.5 vCPU-minutes.", "A calculation may also rest on runs that weren't added for it."]}}